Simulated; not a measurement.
{"formula": "Sc3Co2Si7", "space_group": "Cmmm", "property": "Bader charges", "method": {"name": "r²SCAN, with Bader's analysis of the density", "program": "our DFT code", "known_error": "In our tests on over 100 crystals, our DFT code's and VASP's mean charges of an element differed by 0.01 e in the median, and by about 0.3 e at most, in perchlorates, where our DFT code's match a calculation with all the electrons."}, "notes": ["Sites are numbered by element in the order of the structure's list, and are given only where an element's atoms differ by 0.05 e or more.", "A Bader charge is not an oxidation state: in a salt it's usually smaller, and in an alloy it also counts how the atoms share the space.", "Our own script averages the atoms' charges, and gives any maximum of the density on a bond between two like atoms of a non-metal or metalloid to those atoms.", "Electrons between the atoms, as in an electride, count as an atom's unless the density has a maximum there.", "The remaining notes are on the crystal's structure and ground state.", "r²SCAN puts the magnetic metals Cr, Fe and Co too low in energy beside many of their compounds, so one that has been made can seem unstable, most of all where that element is among its competing phases."], "structure": {"cell": {"a": 3.878, "b": 23.675, "c": 3.876}, "sites": [["Sc", "2a", 0, 0, 0], ["Sc", "4j", 0, 0.3162, 0.5], ["Co", "4i", 0, 0.1289, 0], ["Si", "2c", 0.5, 0, 0.5], ["Si", "4i", 0, 0.2214, 0], ["Si", "4i", 0, 0.4128, 0], ["Si", "4j", 0, 0.087, 0.5]], "relaxed_in": "r²SCAN", "starting_structure": "a guess, made by putting other elements into a known structure and scaling its cell"}, "values": {"mean_charges_e": {"Sc": 1.54, "Co": -1.45, "Si": -0.24}, "charges_of_unlike_sites_e": {"Sc1": 1.46, "Sc2": 1.58, "Si1": -0.63, "Si2": -0.74, "Si3": 0.1, "Si4": 0.1}, "mean_basin_volumes_Å3": {"Sc": 10.7, "Co": 15.4, "Si": 16.4}}, "ground_state": {"method": "r²SCAN", "program": "our DFT code", "energy_above_hull_meV_per_atom": 55, "magnetic_order": "none"}, "run_times": {"this_property": ["Our DFT code, r²SCAN single point with Bader charges (12 atoms, 640 k-points): 17 s on 16 vCPUs (AMD EPYC)."]}}